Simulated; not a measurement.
{"material": "Al₀.₆₂₅Ga₀.₃₇₅N/Al₀.₈₇₅Ga₀.₁₂₅N on AlN(0001)", "family": "junctions of wurtzite nitrides and oxides", "design": {"substrate": "AlN", "face": "0001", "first": "Al0.625Ga0.375N", "second": "Al0.875Ga0.125N"}, "junction": "Al₀.₆₂₅Ga₀.₃₇₅N/Al₀.₈₇₅Ga₀.₁₂₅N on AlN(0001)", "substrate": "AlN", "face": "0001", "method": "VASP. Each layer is strained to the substrate's lattice and relaxed in r²SCAN+rVV10. Its band edges are HSE06's, plus the shift that spin–orbit coupling gives the valence edge in r²SCAN. A superlattice of the two, relaxed in r²SCAN, lines them up. An alloy's conduction edge is the centre of its lowest unfolded valley.", "check_against_measurements": {"summary": "Against ten measured wurtzite junctions, all with GaN or ZnO as one side, changes in the barrier for holes were worse than predicting none. That comes from ScAlN on GaN, which missed a second-hand value (Jin et al., 2020, as quoted by Lonergan et al., 2026) by 0.79 eV. Our DFT code gives the same barrier within 0.01, and the cause is unchecked. Scandium was left out of these rules after that was seen. The other nine missed by 0.07 on average, where their measured barriers average only 0.11 and none is over 0.25, so they miss the bar too. Of four barriers for electrons, two came out at about half the measured value, and one at over twice it. Larger barriers are unchecked, and the gaps weren't scored.", "properties": {"barrier for electrons": {"bar": "missed, with only four measured junctions against the six needed, which were 0.18 eV off on barriers that average 0.33", "least_change_taken_as_resolved": "0.35 eV"}, "barrier for holes": {"bar": "missed, with an error in a change of 0.25 eV, or 0.09 without one junction with scandium, where predicting no change has 0.17 and the bar is half of that", "least_change_taken_as_resolved": "0.35 eV"}}, "failed": {"barrier for holes, counting one junction with scandium, which was then left out of the family": "an error in a change of 0.25 eV, against a bar of 0.09 and 0.17 for predicting no change"}}, "limits": "The atoms are at rest and the interfaces abrupt. Each layer is taken as coherent and uniform, whether or not it could be grown so. This method's gaps are mostly too small, by up to about 0.3 eV in cubic III–V compounds, 0.5 in cubic II–VI ones and 0.9 in ZnO, so it can close a narrow gap that is really open. On this polar face the layers' polarisation gives them fields. The barriers are the steps at the interfaces, without those. An alloy's small cell can split its top valence bands without any strain, which lifts its valence edge. The small cell also mixes the valleys, so the conduction edge can lie 0.3 eV above the cell's lowest level, and is then uncertain by about 0.1. The line-up is the mean over two cuts of the alloy's cell, of which the first is shown.", "definition": "A barrier is the step in energy that a carrier meets in passing from the first layer into the second, as the mean of the superlattice's two interfaces. For electrons it is the second layer's conduction edge less the first's, and for holes the first layer's valence edge less the second's.", "barriers_eV": {"HSE06": {"electrons": 0.39, "holes": 0.246}, "HSE06 with spin–orbit coupling": {"electrons": 0.39, "holes": 0.244}}, "alignment_as_calculated": "of type I, with both carriers in the first layer, though its smaller barrier is near enough to zero for the method's error to change the type", "fields_along_0001_in_the_superlattices_layers_MV_per_cm": [-1.8, 1.6], "first_layer": {"material": "Al0.625Ga0.375N", "cell": "one special quasirandom structure of 32 atoms", "unstrained_a_by_Vegards_law_A": 3.132, "mean_strain_in_plane_percent": -0.96, "strain_along_growth_axis_percent": 0.65, "mean_tensile_stress_in_plane_GPa": -4.4, "mean_bond_lengths_A": {"Al–N": 1.884, "Ga–N": 1.933}, "band_gap_eV": {"HSE06": 4.692, "HSE06 with spin–orbit coupling": 4.692}, "HSE06_valleys_above_conduction_edge_eV": {"Γ": [0.0], "U": [1.19, 1.21, 1.19], "K": [1.5], "M": [2.11, 2.19, 2.11]}, "r2SCAN_splitting_of_top_two_valence_bands_by_strain_and_the_cells_low_symmetry_eV": 0.086, "structure_before_relaxing": {"cell_A": [[6.204, 0.0, 0.0], [-3.102, 5.373, 0.0], [0.0, 0.0, 10.156]], "symbols": ["Al", "N", "Al", "N", "Al", "N", "Ga", "N", "Al", "N", "Ga", "N", "Ga", "N", "Al", "N", "Al", "N", "Al", "N", "Al", "N", "Ga", "N", "Al", "N", "Ga", "N", "Ga", "N", "Al", "N"], "positions_A": [[-0.0, 1.791, 1.27], [-0.0, 1.791, 3.174], [1.551, 0.895, 3.809], [1.551, 0.895, 0.635], [-0.0, 1.791, 6.348], [-0.0, 1.791, 8.252], [1.551, 0.895, 8.887], [1.551, 0.895, 5.713], [-1.551, 4.477, 1.27], [-1.551, 4.477, 3.174], [-0.0, 3.582, 3.809], [-0.0, 3.582, 0.635], [-1.551, 4.477, 6.348], [-1.551, 4.477, 8.252], [-0.0, 3.582, 8.887], [-0.0, 3.582, 5.713], [3.102, 1.791, 1.27], [3.102, 1.791, 3.174], [4.653, 0.895, 3.809], [4.653, 0.895, 0.635], [3.102, 1.791, 6.348], [3.102, 1.791, 8.252], [4.653, 0.895, 8.887], [4.653, 0.895, 5.713], [1.551, 4.477, 1.27], [1.551, 4.477, 3.174], [3.102, 3.582, 3.809], [3.102, 3.582, 0.635], [1.551, 4.477, 6.348], [1.551, 4.477, 8.252], [3.102, 3.582, 8.887], [3.102, 3.582, 5.713]]}, "structure_after_relaxing": {"cell_A": [[6.204, 0.0, 0.0], [-3.102, 5.373, 0.0], [0.0, 0.0, 10.164]], "symbols": ["Al", "N", "Al", "N", "Al", "N", "Ga", "N", "Al", "N", "Ga", "N", "Ga", "N", "Al", "N", "Al", "N", "Al", "N", "Al", "N", "Ga", "N", "Al", "N", "Ga", "N", "Ga", "N", "Al", "N"], "positions_A": [[0.0, 1.791, 1.277], [0.0, 1.751, 3.165], [1.551, 0.898, 3.792], [1.551, 0.901, 0.69], [-0.0, 1.784, 6.332], [-0.0, 1.829, 8.224], [1.551, 0.906, 8.906], [1.551, 0.931, 5.697], [-1.551, 4.474, 1.25], [-1.551, 4.517, 3.137], [-0.0, 3.582, 3.792], [0.0, 3.573, 0.646], [-1.551, 4.483, 6.366], [-1.551, 4.441, 8.319], [0.0, 3.573, 8.91], [0.0, 3.547, 5.73], [3.102, 1.791, 1.277], [3.102, 1.751, 3.165], [4.653, 0.898, 3.792], [4.653, 0.901, 0.69], [3.102, 1.784, 6.332], [3.102, 1.829, 8.224], [4.653, 0.906, 8.906], [4.653, 0.931, 5.697], [1.551, 4.474, 1.25], [1.551, 4.517, 3.137], [3.102, 3.582, 3.792], [3.102, 3.573, 0.646], [1.551, 4.483, 6.366], [1.551, 4.441, 8.319], [3.102, 3.573, 8.91], [3.102, 3.547, 5.73]]}}, "second_layer": {"material": "Al0.875Ga0.125N", "cell": "one special quasirandom structure of 32 atoms", "unstrained_a_by_Vegards_law_A": 3.112, "mean_strain_in_plane_percent": -0.32, "strain_along_growth_axis_percent": 0.25, "mean_tensile_stress_in_plane_GPa": -1.5, "mean_bond_lengths_A": {"Al–N": 1.886, "Ga–N": 1.937}, "band_gap_eV": {"HSE06": 5.328, "HSE06 with spin–orbit coupling": 5.327}, "HSE06_valleys_above_conduction_edge_eV": {"Γ": [0.0], "U": [0.86, 0.86, 0.86], "K": [1.01], "M": [1.7, 1.74, 1.7]}, "r2SCAN_splitting_of_top_two_valence_bands_by_strain_and_the_cells_low_symmetry_eV": 0.08, "structure_before_relaxing": {"cell_A": [[6.204, 0.0, 0.0], [-3.102, 5.373, 0.0], [0.0, 0.0, 10.011]], "symbols": ["Al", "N", "Al", "N", "Al", "N", "Al", "N", "Al", "N", "Al", "N", "Al", "N", "Al", "N", "Al", "N", "Al", "N", "Al", "N", "Ga", "N", "Al", "N", "Al", "N", "Ga", "N", "Al", "N"], "positions_A": [[-0.0, 1.791, 1.251], [-0.0, 1.791, 3.129], [1.551, 0.895, 3.754], [1.551, 0.895, 0.626], [-0.0, 1.791, 6.257], [-0.0, 1.791, 8.134], [1.551, 0.895, 8.76], [1.551, 0.895, 5.631], [-1.551, 4.477, 1.251], [-1.551, 4.477, 3.129], [-0.0, 3.582, 3.754], [-0.0, 3.582, 0.626], [-1.551, 4.477, 6.257], [-1.551, 4.477, 8.134], [-0.0, 3.582, 8.76], [-0.0, 3.582, 5.631], [3.102, 1.791, 1.251], [3.102, 1.791, 3.129], [4.653, 0.895, 3.754], [4.653, 0.895, 0.626], [3.102, 1.791, 6.257], [3.102, 1.791, 8.134], [4.653, 0.895, 8.76], [4.653, 0.895, 5.631], [1.551, 4.477, 1.251], [1.551, 4.477, 3.129], [3.102, 3.582, 3.754], [3.102, 3.582, 0.626], [1.551, 4.477, 6.257], [1.551, 4.477, 8.134], [3.102, 3.582, 8.76], [3.102, 3.582, 5.631]]}, "structure_after_relaxing": {"cell_A": [[6.204, 0.0, 0.0], [-3.102, 5.373, 0.0], [0.0, 0.0, 10.017]], "symbols": ["Al", "N", "Al", "N", "Al", "N", "Al", "N", "Al", "N", "Al", "N", "Al", "N", "Al", "N", "Al", "N", "Al", "N", "Al", "N", "Ga", "N", "Al", "N", "Al", "N", "Ga", "N", "Al", "N"], "positions_A": [[0.008, 1.793, 1.251], [0.006, 1.791, 3.143], [1.551, 0.893, 3.743], [1.551, 0.896, 0.635], [0.003, 1.792, 6.236], [0.034, 1.812, 8.132], [1.551, 0.895, 8.751], [1.551, 0.892, 5.644], [-1.551, 4.479, 1.239], [-1.551, 4.481, 3.133], [-0.004, 3.581, 3.732], [-0.002, 3.58, 0.645], [-1.551, 4.478, 6.247], [-1.551, 4.477, 8.154], [-0.007, 3.579, 8.763], [-0.037, 3.564, 5.622], [3.094, 1.793, 1.251], [3.096, 1.791, 3.143], [4.653, 0.898, 3.729], [4.653, 0.898, 0.707], [3.099, 1.792, 6.236], [3.068, 1.812, 8.132], [4.653, 0.904, 8.773], [4.653, 0.935, 5.626], [1.551, 4.47, 1.249], [1.551, 4.474, 3.148], [3.106, 3.581, 3.732], [3.104, 3.58, 0.645], [1.551, 4.475, 6.242], [1.551, 4.44, 8.191], [3.109, 3.579, 8.763], [3.139, 3.564, 5.622]]}}, "superlattice_before_relaxing": {"cell_A": [[6.204, 0.0, 0.0], [-3.102, 5.373, 0.0], [0.0, 0.0, 30.272]], "symbols": ["Al", "N", "Al", "N", "Al", "N", "Ga", "N", "Al", "N", "Ga", "N", "Ga", "N", "Al", "N", "Al", "N", "Al", "N", "Al", "N", "Ga", "N", "Al", "N", "Ga", "N", "Ga", "N", "Al", "N", "Al", "N", "Al", "N", "Al", "N", "Ga", "N", "Al", "N", "Al", "N", "Al", "N", "Ga", "N", "Al", "N", "Al", "N", "Al", "N", "Al", "N", "Al", "N", "Al", "N", "Al", "N", "Al", "N", "Al", "N", "Al", "N", "Al", "N", "Ga", "N", "Al", "N", "Al", "N", "Ga", "N", "Al", "N", "Al", "N", "Al", "N", "Al", "N", "Al", "N", "Al", "N", "Al", "N", "Al", "N", "Al", "N"], "positions_A": [[0.0, 1.791, 1.277], [0.0, 1.751, 3.165], [1.551, 0.898, 3.792], [1.551, 0.901, 0.69], [0.0, 1.784, 6.332], [0.0, 1.829, 8.224], [1.551, 0.906, 8.906], [1.551, 0.931, 5.697], [-1.551, 4.474, 1.25], [-1.551, 4.517, 3.137], [-0.0, 3.582, 3.792], [0.0, 3.573, 0.646], [-1.551, 4.483, 6.366], [-1.551, 4.441, 8.319], [0.0, 3.573, 8.91], [0.0, 3.547, 5.73], [3.102, 1.791, 1.277], [3.102, 1.751, 3.165], [4.653, 0.898, 3.792], [4.653, 0.901, 0.69], [3.102, 1.784, 6.332], [3.102, 1.829, 8.224], [4.653, 0.906, 8.906], [4.653, 0.931, 5.697], [1.551, 4.474, 1.25], [1.551, 4.517, 3.137], [3.102, 3.582, 3.792], [3.102, 3.573, 0.646], [1.551, 4.483, 6.366], [1.551, 4.441, 8.319], [3.102, 3.573, 8.91], [3.102, 3.547, 5.73], [0.0, 1.791, 11.441], [0.0, 1.751, 13.329], [1.551, 0.898, 13.956], [1.551, 0.901, 10.854], [-1.551, 4.474, 11.414], [-1.551, 4.517, 13.301], [-0.0, 3.582, 13.956], [0.0, 3.573, 10.81], [3.102, 1.791, 11.441], [3.102, 1.751, 13.329], [4.653, 0.898, 13.956], [4.653, 0.901, 10.854], [1.551, 4.474, 11.414], [1.551, 4.517, 13.301], [3.102, 3.582, 13.956], [3.102, 3.573, 10.81], [0.008, 1.793, 16.498], [0.006, 1.791, 18.39], [1.551, 0.893, 18.989], [1.551, 0.896, 15.881], [0.003, 1.792, 21.482], [0.034, 1.812, 23.378], [1.551, 0.895, 23.997], [1.551, 0.892, 20.89], [-1.551, 4.479, 16.485], [-1.551, 4.481, 18.379], [-0.004, 3.581, 18.979], [-0.002, 3.58, 15.891], [-1.551, 4.478, 21.493], [-1.551, 4.477, 23.4], [-0.007, 3.579, 24.01], [-0.037, 3.564, 20.868], [3.094, 1.793, 16.498], [3.096, 1.791, 18.39], [4.653, 0.898, 18.975], [4.653, 0.898, 15.953], [3.099, 1.792, 21.482], [3.068, 1.812, 23.378], [4.653, 0.904, 24.019], [4.653, 0.935, 20.872], [1.551, 4.47, 16.495], [1.551, 4.474, 18.394], [3.106, 3.581, 18.979], [3.104, 3.58, 15.891], [1.551, 4.475, 21.489], [1.551, 4.44, 23.437], [3.109, 3.579, 24.01], [3.139, 3.564, 20.868], [0.008, 1.793, 26.515], [0.006, 1.791, 28.407], [1.551, 0.893, 29.007], [1.551, 0.896, 25.898], [-1.551, 4.479, 26.502], [-1.551, 4.481, 28.397], [-0.004, 3.581, 28.996], [-0.002, 3.58, 25.908], [3.094, 1.793, 26.515], [3.096, 1.791, 28.407], [4.653, 0.898, 28.992], [4.653, 0.898, 25.97], [1.551, 4.47, 26.512], [1.551, 4.474, 28.411], [3.106, 3.581, 28.996], [3.104, 3.58, 25.908]]}, "superlattice_after_relaxing": {"cell_A": [[6.204, 0.0, 0.0], [-3.102, 5.373, 0.0], [0.0, 0.0, 30.272]], "symbols": ["Al", "N", "Al", "N", "Al", "N", "Ga", "N", "Al", "N", "Ga", "N", "Ga", "N", "Al", "N", "Al", "N", "Al", "N", "Al", "N", "Ga", "N", "Al", "N", "Ga", "N", "Ga", "N", "Al", "N", "Al", "N", "Al", "N", "Al", "N", "Ga", "N", "Al", "N", "Al", "N", "Al", "N", "Ga", "N", "Al", "N", "Al", "N", "Al", "N", "Al", "N", "Al", "N", "Al", "N", "Al", "N", "Al", "N", "Al", "N", "Al", "N", "Al", "N", "Ga", "N", "Al", "N", "Al", "N", "Ga", "N", "Al", "N", "Al", "N", "Al", "N", "Al", "N", "Al", "N", "Al", "N", "Al", "N", "Al", "N", "Al", "N"], "positions_A": [[-0.001, 1.785, 1.245], [-0.0, 1.75, 3.145], [1.551, 0.901, 3.776], [1.551, 0.896, 0.641], [-0.0, 1.787, 6.322], [0.0, 1.83, 8.221], [1.551, 0.907, 8.903], [1.551, 0.934, 5.688], [-1.551, 4.482, 1.242], [-1.551, 4.522, 3.13], [0.0, 3.581, 3.771], [-0.001, 3.58, 0.651], [-1.551, 4.485, 6.352], [-1.551, 4.442, 8.315], [0.0, 3.574, 8.904], [0.0, 3.548, 5.719], [3.103, 1.785, 1.245], [3.102, 1.75, 3.145], [4.653, 0.901, 3.777], [4.653, 0.897, 0.635], [3.102, 1.787, 6.322], [3.102, 1.83, 8.221], [4.653, 0.907, 8.902], [4.653, 0.934, 5.688], [1.551, 4.482, 1.239], [1.551, 4.522, 3.128], [3.102, 3.581, 3.771], [3.103, 3.58, 0.651], [1.551, 4.485, 6.353], [1.551, 4.442, 8.315], [3.102, 3.574, 8.904], [3.102, 3.548, 5.719], [-0.0, 1.794, 11.444], [-0.001, 1.753, 13.341], [1.551, 0.895, 13.957], [1.551, 0.902, 10.861], [-1.551, 4.473, 11.413], [-1.551, 4.514, 13.305], [0.0, 3.584, 13.97], [0.0, 3.574, 10.811], [3.102, 1.794, 11.444], [3.103, 1.753, 13.341], [4.653, 0.894, 13.958], [4.653, 0.902, 10.861], [1.551, 4.473, 11.412], [1.551, 4.515, 13.306], [3.102, 3.584, 13.969], [3.102, 3.574, 10.811], [0.001, 1.782, 16.48], [0.002, 1.785, 18.378], [1.551, 0.894, 18.989], [1.551, 0.893, 15.861], [0.003, 1.791, 21.49], [0.034, 1.811, 23.386], [1.551, 0.894, 24.01], [1.551, 0.893, 20.89], [-1.551, 4.485, 16.494], [-1.551, 4.482, 18.383], [-0.004, 3.579, 18.975], [0.001, 3.583, 15.926], [-1.551, 4.476, 21.495], [-1.551, 4.476, 23.405], [-0.007, 3.578, 24.022], [-0.037, 3.561, 20.867], [3.101, 1.782, 16.48], [3.1, 1.785, 18.378], [4.653, 0.899, 18.984], [4.653, 0.892, 15.866], [3.098, 1.791, 21.49], [3.068, 1.811, 23.386], [4.653, 0.903, 24.031], [4.653, 0.934, 20.878], [1.551, 4.484, 16.499], [1.551, 4.48, 18.394], [3.106, 3.579, 18.975], [3.101, 3.583, 15.926], [1.551, 4.472, 21.496], [1.551, 4.438, 23.446], [3.109, 3.578, 24.022], [3.139, 3.561, 20.867], [0.007, 1.793, 26.533], [0.004, 1.792, 28.425], [1.551, 0.895, 29.024], [1.551, 0.894, 25.914], [-1.551, 4.477, 26.525], [-1.551, 4.477, 28.423], [-0.0, 3.58, 29.028], [-0.003, 3.579, 25.921], [3.095, 1.793, 26.533], [3.098, 1.792, 28.425], [4.653, 0.895, 29.014], [4.653, 0.897, 25.983], [1.551, 4.468, 26.53], [1.551, 4.472, 28.426], [3.102, 3.58, 29.028], [3.105, 3.579, 25.921]]}, "run_times": ["r²SCAN+rVV10 relaxation of a strained layer in VASP, 2 runs (32 atoms): 736 to 875 s each on 16 vCPUs (AMD EPYC, Intel Xeon).", "r²SCAN and HSE06 levels of a strained layer in VASP, 2 runs (32 atoms): 827 to 1,803 s each on 16 vCPUs (AMD EPYC, Intel Xeon).", "r²SCAN levels of a strained layer, without and with spin–orbit coupling, in VASP, 2 runs (32 atoms): 411 to 700 s each on 16 vCPUs (AMD EPYC, Intel Xeon).", "r²SCAN relaxation of the superlattice in VASP, 2 runs (96 atoms): 659 to 1,182 s each on 60 vCPUs (Intel Xeon)."]}